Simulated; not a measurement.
{"reaction": "SbH2(iPr) → SbH3 + propene", "what": "β-Hydride elimination from iPr in dihydrido(isopropyl)antimony, in the gas", "ligands": {"iPr": "isopropyl"}, "about": "Each species is calculated as one uncharged molecule in vacuum, in its lowest form found, whatever its form in a real solid, liquid or vapour. Molecules are chosen to fill series, and some have never been made.", "series": ["β-Hydride elimination from iPr in MH2(iPr), in the gas", "β-Hydride elimination from X in SbH2X, in the gas"], "method": {"program": "The DFT code, in Gaussian basis sets, with all electrons and scalar relativity (X2C).", "structures": "Shapes, conformers and spins were searched with the learned potential OrbMol-v2. The lowest few of each spin were then relaxed in PBE0-D3(BJ), which also gave the harmonic vibrations. That used x2c-TZVPPall on C and H, and the energies' basis on other atoms.", "energies": "Single points on those structures, each with a search for lower electronic states, in x2c-TZVPPall (quadruple zeta from K on) with added diffuse functions, and with no counterpoise correction. Open shells are unrestricted, and so is a singlet where that lowers it. Each species has the spin that is lowest in ωB97M-V, which is the main method. ωB97M(2) is a double hybrid.", "CCSD(T)": "On restricted Hartree–Fock orbitals, in x2c-TZVPPall, plus MP2's change on going to x2c-QZVPPall with added diffuse functions. Hf to Hg instead have cc-pwCVTZ-PP and cc-pwCVQZ-PP, with core potentials. The valence is correlated, with any shells just under it, and the rest is frozen. It isn't extrapolated to a complete basis.", "thermal_terms": "An ideal gas at 1 bar, of rigid rotors with PBE0-D3(BJ)'s unscaled harmonic vibrations. The entropy of modes under about 100 cm⁻¹ is damped by Grimme's formula. Only one conformer counts, so entropies and free energies of floppy molecules are rough. All the methods share these terms, and the spin–orbit shift.", "charges_and_bond_orders": "Intrinsic charges and spin populations come from the DFT code's own form of intrinsic atomic orbitals, and bond orders are Wiberg–Mayer indices in similar orbitals.", "spin_orbit_coupling": "Its shift is that of self-consistent two-component PBE0, in a triple-zeta basis with spin–orbit core potentials on heavy atoms. A light degenerate radical has its first-order lowering instead, and a free F, Cl or Br atom has its hydride's shift plus that lowering (an atom's from the DFT code's built-in PBE atom)."}, "check_against_measurements": "This kind of step is unchecked, as the check had no such case. On 16 measured enthalpies of reductive elimination (of H2, CH4, SiH4 or a halogen, mostly from groups 13 and 14), ωB97M-V is off by a mean of 11 kJ/mol (3.7%), and passes the marks that were set beforehand.", "check_of_the_search": "Of 139 random reactions that were searched again, with 2.5 times the effort and other random starts, 0 of 263 species and 2 of 32 saddles came out over 4 kJ/mol lower. The largest fall in a barrier was 41 kJ/mol (13%). The reaction enthalpies moved by a mean of 0.1 kJ/mol (0.04%). That leaves out 1 whose repeat hadn't ended.", "products_less_reactants": {"enthalpy_at_298_K_kJ_per_mol": {"ωB97M-V": 87.9, "PBE0-D3(BJ)": 99.5, "r²SCAN-D4": 90.7, "ωB97M(2)": 92.3, "CCSD(T)": 90.1}, "agreement": "The 5 values agree on its sign. They span 12 kJ/mol, or 13% of ωB97M-V's.", "its_parts_kJ_per_mol": {"ωB97M-V electronic energy": 105.2, "spin–orbit shift": 0.1, "PBE0-D3(BJ) zero-point energy": -20.8, "heating to 298 K": 3.4}, "PBE0-D3(BJ)_entropy_at_298_K_J_per_mol_K": 148, "ωB97M-V_Gibbs_energy_at_1_bar_kJ_per_mol": {"298 K": 44, "500 K": 13, "700 K": -16}, "D3(BJ)_dispersion's_part_of_PBE0's_value_kJ_per_mol": 11.7}, "barrier": {"path": "One step, in the reactant's spin, in which a hydrogen moves from the ligand's β carbon to the centre, through a four-membered ring. No other mechanism was searched, and one may be faster.", "no_result": "In 48 tries the learned potential OrbMol-v2 found no saddle point that joins these reactants and products. That doesn't show that there is none."}, "species": [{"species": "SbH2(iPr)", "name": "dihydrido(isopropyl)antimony", "formula": "C3H9Sb", "spin": "singlet", "starts_relaxed": {"by the learned potential": 24, "by DFT, until clearly higher": 2}, "in_PBE0-D3(BJ)": {"bonds_to_the_centre": [{"ligand": "H", "count": 2, "distances_Å": {"Sb–H": 1.713}, "bond_order": 0.97, "relaxed_force_constant_N_per_m": 222, "ligand's_intrinsic_charge_e": -0.11}, {"ligand": "iPr", "count": 1, "distances_Å": {"Sb–C": 2.183}, "bond_order": 0.93, "relaxed_force_constant_N_per_m": 184, "ligand's_intrinsic_charge_e": -0.17}], "angles_degrees": {"C–Sb–H": [93, 94], "H–Sb–H": [91]}, "centre's_charge_e": {"intrinsic": 0.38, "Bader": 0.96}, "dipole_moment_D": 1.03, "highest_filled_level_eV": -6.79, "orbital_gap_eV": 6.31, "zero_point_energy_kJ_per_mol": 280.3, "entropy_at_298_K_J_per_mol_K": 349, "strongest_harmonic_infrared_bands_[cm⁻¹,km/mol]": [[613, 30], [826, 31], [1945, 329], [3024, 88], [3094, 47]], "atoms_Å": "Sb 0.000 0.000 0.000; H 1.335 -0.046 -1.073; H 0.791 -1.053 1.094; C -1.637 -1.052 -2.337; C -1.049 -1.602 -1.048; C -0.176 -2.818 -1.294; H -2.293 -0.197 -2.163; H -2.224 -1.821 -2.850; H -0.849 -0.734 -3.025; H -1.863 -1.870 -0.368; H 0.219 -3.235 -0.367; H -0.747 -3.604 -1.801; H 0.675 -2.567 -1.933"}}, {"species": "SbH3", "name": "antimony trihydride", "formula": "H3Sb", "spin": "singlet", "starts_relaxed": {"by the learned potential": 16, "by DFT, until clearly higher": 3}, "in_PBE0-D3(BJ)": {"bonds_to_the_centre": [{"ligand": "H", "count": 3, "distances_Å": {"Sb–H": 1.708}, "bond_order": 0.99, "relaxed_force_constant_N_per_m": 228, "ligand's_intrinsic_charge_e": -0.09}], "angles_degrees": {"H–Sb–H": [92]}, "centre's_charge_e": {"intrinsic": 0.26, "Bader": 0.97}, "dipole_moment_D": 0.26, "highest_filled_level_eV": -7.52, "orbital_gap_eV": 7.17, "zero_point_energy_kJ_per_mol": 50.2, "entropy_at_298_K_J_per_mol_K": 233, "strongest_harmonic_infrared_bands_[cm⁻¹,km/mol]": [[799, 57], [842, 38], [1971, 459]], "atoms_Å": "Sb 0.000 0.000 0.000; H 1.153 -0.791 -0.980; H -1.027 0.261 -1.340; H -0.774 -1.479 0.363"}}, {"species": "propene", "name": "propene", "formula": "C3H6", "smiles": "C=CC", "spin": "singlet"}], "run_times": ["search over shapes, conformers and spins, with the learned potential OrbMol-v2, 3 runs (4 to 13 atoms): 18 to 57 s each on 4 vCPUs (AMD EPYC).", "PBE0-D3(BJ) relaxations and vibrations, in the DFT code, 3 runs (4 to 13 atoms): 12 to 127 s each on 4 vCPUs (AMD EPYC).", "single points in four functionals, with PBE0's charges and bond orders, in the DFT code, 3 runs (4 to 13 atoms): 22 to 100 s each on 4 vCPUs (AMD EPYC).", "PBE0 single points without and with spin–orbit coupling, in the DFT code, 3 runs (4 to 13 atoms): 4 to 8 s each on 4 vCPUs (AMD EPYC).", "CCSD(T) in a triple-zeta basis, and MP2 in a quadruple-zeta one, in the DFT code (13 atoms): 40 s on 16 vCPUs (AMD EPYC).", "CCSD(T) in a triple-zeta basis, and MP2 in a quadruple-zeta one, in the DFT code (4 atoms): 7 s on 4 vCPUs (AMD EPYC).", "CCSD(T) in a triple-zeta basis, and MP2 in a quadruple-zeta one, in the DFT code (9 atoms): 7 s on 8 vCPUs (AMD EPYC).", "search for the saddle point, with the learned potential OrbMol-v2 (13 atoms): 410 s on 4 vCPUs (AMD EPYC)."]}